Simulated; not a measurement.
{"formula": "YWN3", "space_group": "Pmc2_1", "property": "spontaneous polarisation and its reversal", "method": {"name": "r²SCAN, with a search for a non-polar structure from which the Berry phase could be followed, at 0 K", "program": "The DFT code, with our own scripts for that search", "known_error": "In our tests on eight crystals a second program repeated the reference's energy within about 4 meV per atom, but those references all had sound paths to their crystals, and lay less than 200 meV per atom above them."}, "notes": ["The reference was relaxed with its symmetry held, and is given with its own axes, origin and order of sites.", "References were sought only in the crystal's primitive cell. An antipolar order that needs a larger cell wasn't tried, and could lie far lower, even below the crystal.", "The values leave out spin–orbit coupling.", "The remaining notes are on the crystal's structure and ground state.", "The gap in r²SCAN is typically 20 to 30% too narrow, by our tests.", "With spin–orbit coupling a gap in r²SCAN is usually too narrow, so it needn't be nearer the real one than the gap without."], "caution": "Some of these results are doubtful; see the notes after them.", "structure": {"cell": {"a": 3.576, "b": 5.96, "c": 6.075}, "sites": [["Y", "2a", 0, 0.1538, 0], ["W", "2b", 0.5, 0.3088, 0.4706], ["N", "2a", 0, 0.2293, 0.373], ["N", "2b", 0.5, 0.1043, 0.7016], ["N", "2b", 0.5, 0.4162, 0.0949]], "relaxed_in": "r²SCAN", "starting_structure": "a calculated one from the Materials Project"}, "values": {"spontaneous_polarisation_μC_per_cm2": null, "switching_barrier_upper_bound_meV_per_atom": null, "polar_well_depth_upper_bound_meV_per_atom": null, "ideal_switching_field_upper_bound_MV_per_cm": null, "reference_energy_above_the_crystal_meV_per_atom": 110, "reference_structure": {"space_group": "P4/mbm", "cell": {"a": 5.437, "c": 4.008}, "sites": [["Y", "2c", 0, 0.5, 0.5], ["W", "2a", 0, 0, 0], ["N", "2b", 0, 0, 0.5], ["N", "4g", 0.1808, 0.6808, 0]]}}, "ground_state": {"method": "r²SCAN", "program": "dft", "energy_above_hull_meV_per_atom": 37, "magnetic_order": "none"}, "notes_on_the_results": {"notes": ["No polarisation or barrier is given. The reference is a non-polar structure halfway to the reversed crystal, but it has no gap, or one under 0.15 eV, in r²SCAN (whose gaps are usually too narrow). Each atom is taken straight to a nearby place of its kind in the reversed copy, so routes on which a group turns far, and most on which layers slide, aren't tried.", "Another reference, in space group P2/m, lies 207 meV per atom above the crystal. It gives no polarisation, since it has no gap, or one under 0.15 eV, in r²SCAN (whose gaps are usually too narrow).", "Another reference, in space group Pmma, lies 216 meV per atom above the crystal. It gives no polarisation, since it has no gap, or one under 0.15 eV, in r²SCAN (whose gaps are usually too narrow).", "Another reference, in space group Pmma, lies 320 meV per atom above the crystal. It gives no polarisation, since it has no gap, or one under 0.15 eV, in r²SCAN (whose gaps are usually too narrow).", "With no path to it, a reference this high says little of how firmly the crystal is polar, and no depth is given for the polar well.", "The remaining notes are on the crystal's structure and ground state.", "The crystal lies 37 meV per atom above another structure of this formula, one from our own calculations in space group Pnma."]}, "run_times": {"this_property": ["r²SCAN relaxation, 6 runs (10 atoms): from 10 s (72 k-points, 7 steps) to 28 s (72 k-points, 20 steps) on 4 vCPUs (Intel Xeon), summing to 1.8 min.", "r²SCAN relaxation, 6 runs (10 atoms): from 5 s (150 k-points, 2 steps) to 13 s (576 k-points, 6 steps) on 16 vCPUs, summing to 57 s.", "r²SCAN single point, 4 runs (10 atoms): from 21 s (294 k-points) to 29 s (700 k-points) on 4 vCPUs (Intel Xeon), summing to 1.7 min.", "r²SCAN single point (10 atoms, 720 k-points): 9 s on 16 vCPUs (Intel Xeon).", "Together these used 31 vCPU-minutes."]}}